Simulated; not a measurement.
{"formula": "SrAl2O(BO3)2", "space_group": "R-3c", "property": "surface energy and band edges", "of": {"face": "(0 1 -1 2)", "termination": "half a plane of O, with half a plane of Sr at 0.15 Å, half a plane of O at 0.30 Å and B at 1.26 Å beneath it as cut"}, "method": {"name": "r²SCAN on a slab, with HSE06 for the band edges that are marked so", "program": "dft", "known_error": "In our tests on ten faces, ionisation energies were on average 0.4 eV off in HSE06 and 0.8 in r²SCAN, and up to 1.1 and 1.7 too low (MgO), and seven faces' affinities 0.3 and 0.4 eV off on average, and up to 0.9 and 1.2; the surface energy is untested."}, "notes": ["The cut parts groups that share a corner in the crystal, and leaves the bridging O on only one of them. Such a face may bond again in a way that wasn't found, and lie much lower.", "The band edges are the crystal's own, and leave out the face's states in the gap.", "The cut isn't flat, but goes round some atoms.", "The cut breaks 5.0 Sr–O (2.55 Å), 2.5 Al–O (1.77 Å) and 2.5 B–O (1.37 Å) bonds per nm², for the two new faces together.", "The slab is bare and stoichiometric. A learned potential (PET-OMat) chose its cut and starting positions, from which r²SCAN relaxed it, with its middle held. A reconstruction may have been missed.", "The remaining notes are on the crystal's structure and ground state.", "The gap in r²SCAN is typically 20 to 30% too narrow, by our tests."], "caution": "Some of these results are doubtful; see the notes after them.", "structure": {"cell": {"a": 4.915, "c": 47.997}, "sites": [["Sr", "6b", 0, 0, 0], ["Al", "12c", 0, 0, 0.215], ["B", "12c", 0, 0, 0.1327], ["O", "6a", 0, 0, 0.25], ["O", "36f", 0.0293, 0.4229, 0.0327]], "relaxed_in": "r²SCAN", "starting_structure": "a measured one from the Crystallography Open Database", "slab": {"atoms": 120, "thickness_A": 21.0, "surface_cell": {"a": 4.91, "b": 16.25, "gamma": 90.0}}}, "values": {"surface_energy_J_per_m2": 1.3, "ionisation_energy_eV": 7.41, "electron_affinity_eV": 2.1, "ionisation_energy_hse06_eV": 8.23, "electron_affinity_hse06_eV": 1.81, "gap_at_face_eV": 2.6, "filled_surface_states_above_valence_top_eV": 2.39, "empty_surface_states_below_conduction_bottom_eV": 0.31, "tensile_surface_stress_averaged_over_directions_N_per_m": 1.1, "outer_atoms_move_out_from_slab_middle_A": {"O": -0.08}}, "ground_state": {"method": "r²SCAN", "program": "dft", "energy_above_hull_meV_per_atom": 22, "magnetic_order": "none"}, "notes_on_the_results": {"notes": ["Relaxing forms new B–O bonds of 1.43 Å in place of severed ones.", "It moves B atoms by up to 1.7 Å, so the values are of a face that has rearranged, and may no longer end as it was cut.", "The face's states suggest that broken B–O bonds are left dangling, and a face that rebonds can have a far lower energy and other band edges.", "The surface stress isn't converged with thickness: a thinner slab gives 0.9 N/m."]}, "run_times": {"this_property": ["The learned potential PET-OMat, first guess at the structure, which DFT may not use (24 atoms): 15 s on 4 vCPUs (AMD EPYC).", "The learned potential PET-OMat, screening and relaxations of candidate slabs, 3 runs (at most 128 atoms): from 1.7 min (1 face) to 11 min (14 faces) on 16 vCPUs, summing to 17 min.", "r²SCAN relaxation in a fixed cell, 5 runs (cell with vacuum): from 27 s (72 atoms, 4 k-points, 8 steps) to 57 s (120 atoms, 4 k-points, 8 steps) on 16 vCPUs (AMD EPYC), summing to 3.1 min.", "r²SCAN single point, 8 runs: from 13 s (72 atoms, 3 k-points, cell with vacuum) to 75 s (120 atoms, 10 k-points, cell with vacuum) on 16 vCPUs (AMD EPYC), summing to 4.5 min.", "r²SCAN single point, 2 runs (24 atoms): 21 s (70 k-points) and 22 s (60 k-points) on 4 vCPUs (AMD EPYC).", "r²SCAN single point with band energies, 2 runs (120 atoms, 10 k-points, cell with vacuum): 1.8 min (bands at 13 k-points) and 2.4 min (bands at 18 k-points) on 16 vCPUs (AMD EPYC).", "r²SCAN single point with band energies, 2 runs (24 atoms, bands at 1 k-point): 9 s (16 k-points) and 10 s (25 k-points) on 4 vCPUs (AMD EPYC).", "HSE06 single point, 3 runs: from 9 s (24 atoms, 16 k-points) to 83 s (72 atoms, 3 k-points, cell with vacuum) on 16 vCPUs (AMD EPYC), summing to 2.8 min.", "Together these used 8.5 vCPU-hours.", "These runs were for 3 cuts of its faces together."]}}